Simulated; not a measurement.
{"formula": "ScZr3Rh4", "space_group": "Pmmm", "property": "Bader charges", "method": {"name": "r²SCAN, with Bader's analysis of the density", "program": "our DFT code", "known_error": "In our tests on over 100 crystals, our DFT code's and VASP's mean charges of an element differed by 0.01 e in the median, and by about 0.3 e at most, in perchlorates, where our DFT code's match a calculation with all the electrons."}, "notes": ["A Bader charge is not an oxidation state: in a salt it's usually smaller, and in an alloy it also counts how the atoms share the space.", "Our own script averages the atoms' charges, and gives any maximum of the density on a bond between two like atoms of a non-metal or metalloid to those atoms.", "Electrons between the atoms, as in an electride, count as an atom's unless the density has a maximum there."], "values": {"mean_charges_e": {"Sc": 1.58, "Zr": 1.58, "Rh": -1.58}, "mean_basin_volumes_Å3": {"Sc": 10.3, "Zr": 13.5, "Rh": 22.2}}, "structure": {"cell": {"a": 3.186, "b": 4.673, "c": 9.359}, "sites": [["Sc", "1a", 0, 0, 0], ["Zr", "1c", 0, 0, 0.5], ["Zr", "2r", 0, 0.5, 0.2468], ["Rh", "1f", 0.5, 0.5, 0], ["Rh", "1h", 0.5, 0.5, 0.5], ["Rh", "2s", 0.5, 0, 0.2494]], "relaxed_in": "r²SCAN", "starting_structure": "a calculated one from the Alexandria database"}, "ground_state": {"method": "r²SCAN", "program": "our DFT code", "energy_above_hull_meV_per_atom": 56, "magnetic_order": "none"}, "run_times": {"this_property": ["Our DFT code, r²SCAN single point with Bader charges (8 atoms, 616 k-points): 29 s on 4 vCPUs (AMD EPYC)."]}}